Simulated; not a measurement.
{"formula": "Cu1.083Ag1.917AsS4", "space_group": "Pmn2_1", "property": "random alloy", "of": {"alloy": "(Cu1-xAgx)3AsS4", "x": 0.639}, "method": {"name": "r²SCAN on a special quasirandom cell of 96 atoms, at 0 K and without the entropy of mixing; the gap is HSE06's without spin–orbit coupling, self-consistent on one k-point, plus what a dense mesh adds in the end members, and with degenerate band edges averaged", "program": "The DFT code, and icet 4.0 for the arrangement", "known_error": "In our tests on 80 compounds of Cu or Ag, HSE06 missed the measured gap by 0.35 eV on average, and was usually too narrow; in 15 alloys, mostly of tetrahedral semiconductors, its bowing was 0.2 eV off on average."}, "notes": ["A point with no name holds a band edge of an end member, and in the alloy may lie on a valley's slope.", "The distances are means over each shared site's 4 nearest atoms.", "Cu is spread evenly over 2 kinds of site, though real atoms may prefer one.", "Coordinates of k are in the reciprocal axes of the conventional cell."], "structure": {"cell": {"a": 7.701, "b": 6.73, "c": 6.427}, "sites": [[{"Cu": 0.361, "Ag": 0.639}, "2a", 0, 0.1527, 0], [{"Cu": 0.361, "Ag": 0.639}, "4b", 0.2423, 0.3197, 0.5197], ["As", "2a", 0, 0.8222, 0.5069], ["S", "2a", 0, 0.1285, 0.3829], ["S", "2a", 0, 0.8161, 0.8511], ["S", "4b", 0.2352, 0.6635, 0.3939]], "relaxed_in": "r²SCAN", "starting_structure": "one between the relaxed Cu3AsS4 and Ag3AsS4, both begun in the structure of Cu3AsS4, which is a measured one from the Crystallography Open Database"}, "values": {"band_gap_eV": 1.22, "band_gap_with_spin_orbit_eV": null, "gap_type": "direct", "valence_top_at": "Γ", "conduction_bottom_at": "Γ", "gaps_to_the_conduction_edge_at_other_points_eV": {"near k = (0, 0, 0.34)": 1.59}, "bowing_at_this_x_eV": 0.53, "end_members_gaps_in_this_structure_eV": {"Cu3AsS4": 0.94, "Ag3AsS4": 1.57}, "mixing_energy_meV_per_atom": 14.6, "interaction_parameter_eV_per_shared_site": 0.169, "formation_energy_eV_per_atom": -0.184, "density_g_per_cm3": 4.77, "volume_Å3_per_atom": 20.82, "volume_above_vegards_law_percent": -0.3, "mean_nearest_neighbour_distances_Å": {"Cu–S": 2.31, "Ag–S": 2.54}}, "ground_state": {"method": "r²SCAN", "program": "dft", "energy_above_hull_meV_per_atom": 26}, "notes_on_the_results": {"notes": ["The gap with spin–orbit coupling has no value, since an end member's gap in r²SCAN is too narrow for the coupling's change to be told. Taken as it stands, the coupling's change of −0.01 eV would give 1.21 eV.", "Among measured and predicted phases the hull is of Ag3AsS4 (Pmn2_1), Cu9As4S12 (R3), AgS2 (Pa-3) and Ag7AsS6 (P2_13), and lies 11 meV per atom below the end members in this structure, from which the mixing energy is taken.", "The structure is the supercell's average, in Cu3AsS4's symmetry, and the atoms lie up to 0.32 Å from its sites. A learned potential took the relaxation's first steps, and DFT finished it.", "The formation energy is relative to fcc Cu, fcc Ag, black As (not its usual form) and orthorhombic S₈."]}, "run_times": {"this_property": ["The learned potential PET-MAD, first guess at the structure, which DFT may not use, 2 runs (16 atoms): 10 to 11 s each on 4 vCPUs.", "r²SCAN single point, 5 runs (16 atoms): from 17 s (48 k-points, light settings) to 48 s (192 k-points) on 4 vCPUs (AMD EPYC), summing to 2.6 min.", "r²SCAN relaxation (16 atoms, 72 k-points, 5 steps): 14 s on 16 vCPUs (AMD EPYC).", "r²SCAN single point with band energies (16 atoms, 96 k-points, bands at 95 k-points): 19 s on 16 vCPUs (AMD EPYC).", "r²SCAN single point with band energies (16 atoms, 96 k-points, bands at 4 k-points): 24 s on 4 vCPUs (AMD EPYC).", "r²SCAN single point, 7 runs (16 atoms): from 34 s (48 k-points) to 57 s (128 k-points) on 4 vCPUs (Intel Xeon), summing to 5.4 min.", "r²SCAN relaxation, 3 runs: from 8 s (16 atoms, 48 k-points, 7 steps) to 2.5 min (96 atoms, 2×2×2 k-mesh, 6 steps) on 16 vCPUs, summing to 3.2 min.", "r²SCAN single point with band energies, 2 runs: 15 s (96 atoms, 1 k-point, bands at 3 k-points) and 39 s (16 atoms, 72 k-points, bands at 93 k-points) on 16 vCPUs.", "r²SCAN single point with band energies, 3 runs (16 atoms): from 13 s (6 k-points, bands at 5 k-points) to 25 s (72 k-points, bands at 4 k-points) on 4 vCPUs (Intel Xeon), summing to 57 s.", "The learned potential PET-MAD, relaxations of the shaken end members, with the choice of their supercell (96 atoms): 63 s on 4 vCPUs (Intel Xeon).", "HSE06 single point with band energies, 4 runs (16 atoms, bands at 5 k-points): from 47 s (54 k-points) to 60 s (6 k-points) on 16 vCPUs (Intel Xeon), summing to 3.5 min.", "icet and the learned potential PET-MAD, search for a special quasirandom structure, and its relaxation to start DFT from (96 atoms): 1.8 min on 4 vCPUs (Intel Xeon).", "r²SCAN+SOC single point with band energies (16 atoms, 6 k-points, bands at 5 k-points): 43 s on 4 vCPUs (Intel Xeon).", "r²SCAN+SOC single point with band energies (16 atoms, 6 k-points, bands at 5 k-points): 19 s on 16 vCPUs (Intel Xeon).", "HSE06 single point with unfolded bands (96 atoms, 1 k-point, bands at 3 k-points): 24 min on 32 vCPUs (Intel Xeon).", "Together these used 16 vCPU-hours.", "Its runs, timed or not, include those on its pure end members."]}}